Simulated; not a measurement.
{"formula": "Ti7TaN8", "space_group": "Fm-3m", "property": "thermal expansion", "method": {"name": "the quasi-harmonic approximation to first order (Grüneisen's relation), by finite displacements in r²SCAN", "program": "The DFT code for the forces and stresses, with our own scripts for the phonons and their sums", "known_error": "In our test of r²SCAN on 24 metals, mostly elements, the mean coefficient near 300 K was typically 10% from the measured one, and nine in ten were within 27%."}, "notes": ["The phonons are frozen waves at 3 special wavevectors, in supercells of up to 64 atoms, with the crystal pulled and pushed by up to 0.8%.", "The modes and the stiffness are kept as at 0 K, so above 300 K a real crystal's coefficient usually rises further than these do.", "The full quasi-harmonic approximation, which lets the crystal soften as it swells and here, as a simplification, takes each frequency as a straight line in the strain, is no surer than the first order.", "The listed modes are at the volume of 0 K, and their Grüneisen parameters are for pressure from all sides. A single mode's is less sure than a group's, above all at a low frequency.", "Left out are defects, melting and other changes of phase, and any anharmonicity beyond the modes' shift with strain.", "A mean coefficient is over the directions, and at one temperature unless a range is named. The bulk moduli are Reuss's bound. Those at 0 and 300 K are the static lattice's at those temperatures' volumes, so they have only the softening that comes from swelling. The modes are grouped by frequency, and their Grüneisen parameters are weighted by heat capacity. Those, the thermal pressures and any compliances are at the volume of 0 K with zero-point motion, and the mean coefficient is the thermal pressure over three times the modulus there.", "Wavevectors q are in the reciprocal axes of the conventional cell.", "The values leave out spin–orbit coupling."], "structure": {"cell": {"a": 8.513}, "sites": [["Ti", "4a", 0, 0, 0], ["Ti", "24d", 0, 0.25, 0.25], ["Ta", "4b", 0.5, 0.5, 0.5], ["N", "8c", 0.25, 0.25, 0.25], ["N", "24e", 0.2483, 0, 0]], "relaxed_in": "r²SCAN", "starting_structure": "an ordered model of a disordered alloy, made by putting other elements into a structure from the Materials Project or the Crystallography Open Database and relaxing it with the learned potential PET-OMat"}, "values": {"mean_linear_expansion_at_300_K_1e-6_per_K": 7.4, "mean_linear_expansion_by_temperature_1e-6_per_K": {"100 K": 2.9, "200 K": 5.8, "300 K": 7.4, "400 K": 8.3, "500 K": 8.7, "700 K": 9.2, "1000 K": 9.6, "1300 K": 9.8}, "mean_linear_expansion_from_300_to_1000_K_1e-6_per_K": 9.0, "fully_quasi_harmonic_expansion_at_300_K_1e-6_per_K": 7.7, "electrons_part_of_expansion_1e-6_per_K": 0.1, "mean_gruneisen_parameter_at_300_K": 1.99, "mean_frequency_by_half_of_the_modes_cm-1": {"lower": 206, "upper": 538}, "gruneisen_parameter_by_half_of_the_modes": {"lower": 2.1, "upper": 1.8}, "part_of_mean_expansion_by_half_of_the_modes_1e-6_per_K": {"lower": 4.7, "upper": 2.6}, "thermal_pressure_at_300_K_MPa_per_K": 6.5, "zero_point_swelling_percent_of_volume": 0.73, "volume_at_300_K_Å3_per_atom": 9.75, "density_at_300_K_g_per_cm3": 6.69, "static_bulk_modulus_GPa": 300, "bulk_modulus_at_0_K_GPa": 292, "bulk_modulus_at_300_K_GPa": 288, "heat_capacity_at_constant_pressure_at_300_K_J_per_K_mol_atoms": 19.3, "specific_heat_at_300_K_J_per_g_K": 0.493, "electrons_part_of_heat_capacity_J_per_K_mol_atoms": 0.3, "calculated_wavevectors": [{"at": "q = (1/2, 0, 0)", "percent_of_zone": 25.0, "modes_as_cm-1_and_gruneisen_parameter": [[89, 0.8], [89, 0.8], [116, 1.8], [143, 2.9], [143, 2.9], [154, 4.4], [166, 2.5], [172, 3.71], [186, 3.01], [186, 3.01], [187, 2.53], [197, 2.69], [221, 2.01], [223, 1.96], [224, 1.47], [224, 1.47], [248, 1.35], [248, 1.35], [253, 2.33], [260, 1.52], [260, 1.52], [264, 1.84], [279, 1.81], [279, 1.81], [500, 2.13], [500, 2.13], [513, 1.87], [513, 1.83], [513, 1.83], [518, 1.93], [518, 1.93], [522, 1.76], [522, 1.76], [523, 1.68], [525, 1.83], [525, 1.83], [529, 1.86], [537, 1.77], [545, 1.72], [545, 1.84], [545, 1.84], [555, 1.54], [557, 1.92], [563, 1.57], [563, 1.57], [583, 1.8], [585, 1.82], [610, 1.72]]}, {"at": "q = (1/2, 1/2, 0)", "percent_of_zone": 50.0, "modes_as_cm-1_and_gruneisen_parameter": [[111, 1.8], [113, 2.3], [125, 2.0], [158, 3.2], [158, 2.5], [159, 3.1], [174, 2.93], [185, 2.7], [196, 2.08], [201, 2.49], [205, 1.99], [209, 2.13], [215, 2.12], [220, 1.98], [226, 1.39], [230, 1.83], [242, 1.76], [245, 2.09], [248, 1.72], [254, 0.96], [257, 1.61], [271, 1.58], [289, 1.83], [291, 1.71], [502, 2.12], [512, 1.88], [515, 1.93], [518, 1.92], [519, 1.81], [519, 1.88], [524, 1.9], [525, 1.82], [526, 1.81], [526, 1.73], [527, 1.86], [533, 1.77], [537, 1.86], [537, 1.79], [540, 1.7], [543, 1.74], [547, 1.59], [550, 1.63], [553, 1.89], [556, 1.67], [564, 1.9], [584, 1.79], [588, 1.86], [604, 1.76]]}, {"at": "W", "percent_of_zone": 25.0, "modes_as_cm-1_and_gruneisen_parameter": [[119, 2.1], [124, 2.4], [124, 2.4], [157, 4.2], [170, 3.46], [170, 3.46], [183, 3.15], [188, 2.86], [191, 2.83], [201, 1.73], [201, 1.73], [214, 0.68], [217, 0.57], [224, 2.39], [226, 1.79], [226, 1.79], [249, 1.39], [249, 1.39], [264, 2.12], [266, 2.05], [266, 1.2], [268, 1.82], [268, 1.82], [269, 1.33], [498, 2.14], [499, 2.1], [502, 1.89], [507, 2.03], [507, 2.03], [511, 1.94], [519, 1.88], [519, 1.88], [522, 1.8], [524, 1.81], [525, 1.91], [525, 1.91], [528, 1.8], [528, 1.8], [536, 1.62], [536, 1.62], [538, 1.65], [542, 1.67], [551, 1.67], [551, 1.67], [554, 1.94], [577, 1.78], [587, 1.83], [611, 1.74]]}]}, "ground_state": {"method": "r²SCAN", "program": "dft", "energy_above_hull_meV_per_atom": 30, "magnetic_order": "none"}, "notes_on_the_results": {"notes": ["As a check, a set that samples the zone more coarsely (2 special wavevectors, in supercells of up to 32 atoms) gives a mean coefficient of 7.3 × 10⁻⁶/K and a mean Grüneisen parameter of 1.98. Both sets were chosen by the learned potentials PET-OMAD and PET-OMat, which give 7.9 and 8.7 × 10⁻⁶/K for the mean coefficient, on structures that the potentials relaxed and DFT didn't.", "In the coarser set of wavevectors, the Grüneisen parameters of the groups of modes differ by up to 0.03, and their mean frequencies by up to 2%.", "No mode at these wavevectors has a negative Grüneisen parameter.", "In DFT the crystal has no imaginary mode at the wavevectors that were calculated for these numbers, near the volume that zero-point motion gives it. The electrons are smeared by 0.25 eV, which can hide an instability that comes from states near the Fermi level. The crystal is stable throughout the zone in the learned potentials PET-OMAD and PET-OMat, on structures that the potentials relaxed and DFT didn't. But in the learned potential PET-MAD, which relaxes the structure in place of DFT, the crystal has an imaginary mode of 107i cm⁻¹ at rest or under a slight strain. None of the distortions that DFT tried, frozen in with nothing relaxed, lowers its energy noticeably. If it has a very soft mode after all, so few wavevectors miss what that adds.", "A separate calculation of its harmonic spectrum, by frozen waves, found no imaginary mode at its own wavevectors."]}, "run_times": {"this_property": ["The learned potential PET-OMAD, relaxation, and quasi-harmonic phonons in supercells (16-atom unit cell): 72 s on 4 vCPUs (AMD EPYC).", "The learned potential PET-MAD, relaxation, and quasi-harmonic phonons in supercells (16-atom unit cell): 1.9 min on 4 vCPUs (AMD EPYC).", "The learned potential PET-OMat, relaxation, and quasi-harmonic phonons in supercells (16-atom unit cell): 97 s on 4 vCPUs (AMD EPYC).", "The learned potential PET-MAD, search for soft phonons and shears in small supercells, with nothing relaxed (16-atom unit cell, 3 irreducible q-points): 30 s on 4 vCPUs (AMD EPYC).", "The learned potential PET-OMat, search for soft phonons and shears in small supercells, with nothing relaxed (16-atom unit cell, 3 irreducible q-points): 23 s on 4 vCPUs (AMD EPYC).", "r²SCAN single point, 63 runs: from 11 s (16 atoms, 11×11×11 k-mesh) to 2.1 min (64 atoms, 4×4×4 k-mesh) on 16 vCPUs (AMD EPYC), summing to 69 min.", "r²SCAN single point, 8 runs (16 atoms, 6×6×6 k-mesh): 8 to 17 s each on 4 vCPUs (AMD EPYC), summing to 1.9 min.", "Together these used 19 vCPU-hours."]}}